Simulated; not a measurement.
{"formula": "AuI", "space_group": "P4_2/ncm", "property": "refractive index and optical absorption", "method": {"name": "r²SCAN+rVV10 by independent particles, moved to HSE06's gap, without excitons, local fields, phonons or spin–orbit coupling", "program": "dft", "known_error": "In our tests on 54 crystals with direct gaps over 1.2 eV, it missed the refractive index measured below the gap by 3% on average, while Abbe numbers were about a quarter too high, and absorption near the edge was often only half the measured."}, "notes": ["Local fields would lower the index and the absorption most for light polarised perpendicular to its layers. In our tests on four layered semiconductors, that index less the one within the layers was 0.2 to 0.6 too high, so a large birefringence may be half the real one, and a small one many times too small or of the wrong sign. If p, d or f levels of Au and I form a band edge, spin–orbit coupling mixes them, which can brighten a weak or forbidden transition, though not one that parity forbids, and can shrink the spread between polarisations.", "The onsets share the error of HSE06's gap. In our tests on 150 semiconductors to which it gave 1 to 4 eV, HSE06 missed the measured gap by 0.3 eV on average, and was up to about 1 eV too narrow in ionic ones.", "The remaining notes are on the crystal's structure and ground state.", "In our tests on compounds of Rh, Ir, Pd, Pt or Au with oxygen or a halogen, the gap in r²SCAN+rVV10 was typically 30 to 50% narrower than HSE06's, which may itself be too wide.", "With spin–orbit coupling a gap in r²SCAN+rVV10 is usually too narrow, so it needn't be nearer the real one than the gap without."], "caution": "Some of these results are doubtful; see the notes after them.", "values": {"refractive_index_at_long_wavelengths": 2.6, "electronic_permittivity": 6.75, "refractive_index_at_589_nm": 2.84, "refractive_index_at_589_nm_by_polarisation": {"across c": 2.82, "along c": 2.87}, "birefringence_at_long_wavelengths": 0.094, "birefringence_at_589_nm": 0.049, "abbe_number": null, "onset_of_direct_absorption_at_1_per_μm_eV": 2.73, "onset_above_band_gap_eV": 0.53, "onset_of_direct_absorption_at_10_per_μm_eV": 3.27, "direct_absorption_at_589_nm_per_μm": 0, "efficiency_of_an_ideal_solar_cell_0.5_μm_thick_by_direct_absorption_percent": 6.6}, "structure": {"origin_choice": 2, "cell": {"a": 4.249, "c": 14.137}, "sites": [["Au", "4c", 0, 0, 0.5], ["I", "4e", 0.25, 0.25, 0.1528]], "relaxed_in": "r²SCAN+rVV10", "starting_structure": "a measured one from the Crystallography Open Database"}, "ground_state": {"method": "r²SCAN+rVV10", "program": "dft", "energy_above_hull_meV_per_atom": 4, "magnetic_order": "none"}, "notes_on_the_results": {"notes": ["Every transition is moved up by 0.61 eV, which makes the least direct gap 2.61 eV, as in HSE06. The band gap in HSE06 is 2.20 eV, and without phonons nothing is absorbed between the two.", "The transition across r²SCAN+rVV10's least direct gap, at Γ, is forbidden or nearly so: its Kane energy 2|p|²/m is under 0.01 eV. The first transition at that point whose mean Kane energy is 1 eV or more lies 0.64 eV higher.", "Some polarisation reaches 1 per μm at 2.73 eV, and at 2.93 eV all of them do, a spread of 0.20 eV. By axis, it is first reached at 2.73 eV across c and 2.93 eV along c.", "Up to 10 eV, the mean ε₂, smoothed, has peaks of 9.5 at 3.8 eV and 12 at 5.1 eV.", "The mean index rises by 0.2581 from 656 to 486 nm, for an Abbe number of 7.1, which doesn't count, since the crystal absorbs at or near those wavelengths.", "Sunlight (AM1.5G) offers 10.7 mA/cm² above the band gap of 2.20 eV, of which a film 500 nm thick on a mirror, with no reflection at its front, absorbs 3.9 by direct transitions. With only the radiative loss of a perfect absorber with that gap, a film's efficiency would be 6.6%. With so indirect a gap a real film also absorbs with a phonon's help, as silicon does, and could be far more efficient.", "Spin–orbit coupling, which is left out, narrows the least direct gap by 0.21 eV, and may move the onsets by as much."]}, "run_times": {"this_property": ["HSE06 single point with band energies (8 atoms, 36 k-points, bands at 7 k-points): 19 s on 16 vCPUs (AMD EPYC).", "r²SCAN+rVV10 single point with independent-particle optics, 2 runs (8 atoms, 64 k-points): 25 s (1 k-point for the optics, 17 empty bands) and 3.4 min (45 empty bands) on 4 vCPUs (AMD EPYC).", "Together these used 20 vCPU-minutes."]}}